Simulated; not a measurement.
{"formula": "Ce4Pa3UN8", "space_group": "R-3m", "property": "magnetic ground state among collinear orders", "method": {"name": "r²SCAN", "program": "dft", "known_error": "On compounds of Ce, Yb and the actinides in our tests, it told rightly whether a magnet has a net moment or is an antiferromagnet in 29 of 41, and gave moments to 30 of 43 that have no magnetic order. Its competing phases and elements may have used any of our builds. Put on one zero, their energies agreed within 0.13 meV per atom in nine of ten, but about one magnetic run in fifty ended in another state."}, "notes": ["The moments are spins alone, and a site's is that within a sphere whose radius is about 0.4 of its atom's shortest bond.", "A label such as Ce1 counts that element's sites, in the structure's order.", "The values with spin–orbit coupling rest on a further run, with no atom moved and the spins started along c. All the others leave it out. A small change in Ce's spin doesn't show that the coupling matters little.", "Few compounds of Pa have been made, so a missing competing phase is likelier than usual.", "r²SCAN leaves the 4f electron of trivalent Ce at the Fermi level, which can make an insulator a metal. A partly filled 4f shell has several states in r²SCAN, and a calculation can end in one that is up to 0.1 eV per atom above the lowest.", "A partly filled 5f shell has several states in r²SCAN, and a calculation can end in one that is up to 0.1 eV per atom above the lowest, with another gap and another ranking of the magnetic orders. In our tests, r²SCAN's volumes for metals with moments on uranium ran from 4% too small to 7% too large. In our tests against measurement, r²SCAN bound U₂N₃ too strongly, by 0.12 to 0.15 eV per atom, though it had UN's formation energy right.", "The moments on uranium are the spins alone, without the orbital moment, which opposes the spin and is usually as large or larger. The real moments on uranium, and their order, may be quite different, and in many such metals they vanish.", "DFT can miss strong correlation in the 5f bands of protactinium and uranium, so the real states at the Fermi level may be quite different.", "r²SCAN can give a metal moments that are too large, or that the real one lacks, and can choose the wrong order.", "The moment on Ce is the spin alone, without the orbital moment, which opposes the spin and is usually larger."], "caution": "Some of these results are doubtful; see the notes after them.", "values": {"magnetic_order": "ferrimagnetic", "kind_of_order_is_decided_in_this_method": true, "net_moment_μB_per_formula_unit": 0.75, "magnetisation_T": 0.035, "site_moments_μB": {"Ce1": -0.61, "Ce2": 0.65, "Pa": 0.06, "U": -0.96}, "spin_polarisation_at_fermi_level_percent": -6, "with_spin_orbit": {"sizes_of_spin_moments_μB": {"Ce": 0.6, "U": 0.75}, "net_spin_moment_μB_per_formula_unit": 0.67}, "without_it_on_the_same_k_points": {"sizes_of_spin_moments_μB": {"Ce": 0.63, "U": 0.93}, "net_spin_moment_μB_per_formula_unit": 0.68}, "list_of_orders": [{"order": "the ground state's order (spins opposed in none of the U–U pairs at 7.08 Å and all of the Ce1–Ce2 pairs at 3.54 Å)", "energy_meV_per_magnetic_atom": 0}, {"order": "spins opposed in half of the U–U pairs at 7.08 Å and all of the Ce1–Ce2 pairs at 3.54 Å", "energy_meV_per_magnetic_atom": 13.9}, {"order": "spins opposed in 2/3 of the U–U pairs at 7.08 Å and 2/3 of the Ce1–Ce2 pairs at 3.54 Å", "energy_meV_per_magnetic_atom": 14.3}]}, "structure": {"cell": {"a": 7.087, "c": 17.309}, "sites": [["Ce", "3a", 0, 0, 0], ["Ce", "9e", 0.5, 0, 0], ["Pa", "9d", 0.5, 0, 0.5], ["U", "3b", 0, 0, 0.5], ["N", "6c", 0, 0, 0.2397], ["N", "18h", 0.164, 0.836, 0.5719]], "relaxed_in": "r²SCAN", "starting_structure": "a calculated one from the Alexandria database"}, "ground_state": {"method": "r²SCAN", "program": "dft", "energy_above_hull_meV_per_atom": 3}, "notes_on_the_results": {"notes": ["By their coarse meshes of k-points, the list's energies can be several meV off.", "The polarisation is averaged over about 0.1 eV, and is negative since it favours the minority spin.", "Ce spins are opposed in all of the Ce1–Ce2 pairs at 3.54 Å and in none of the Ce2–Ce2 pairs at 3.54 Å.", "This is the lowest state found from 15 collinear starts. The list's distances and energies, per Ce or U atom, are from rougher runs with fewer k-points, on the structure relaxed from parallel spins. Some spins of a parallel start turned over by themselves, so there is no relaxed parallel state to compare with. The list leaves out further states, from +18.3 up."]}}